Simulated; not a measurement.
{"formula": "Zr3BiTe", "space_group": "P2_1/m", "property": "Bader charges", "method": {"name": "r²SCAN+rVV10, with Bader's analysis of the density", "program": "our DFT code", "known_error": "In our tests on over 100 crystals, our DFT code's and VASP's mean charges of an element differed by 0.01 e in the median, and by about 0.3 e at most, in perchlorates, where our DFT code's match a calculation with all the electrons."}, "notes": ["Sites are numbered by element in the order of the structure's list, and are given only where an element's atoms differ by 0.05 e or more.", "A Bader charge is not an oxidation state: in a salt it's usually smaller, and in an alloy it also counts how the atoms share the space.", "Our own script averages the atoms' charges, and gives any maximum of the density on a bond between two like atoms of a non-metal or metalloid to those atoms.", "Electrons between the atoms, as in an electride, count as an atom's unless the density has a maximum there.", "The values leave out spin–orbit coupling."], "structure": {"cell": {"a": 7.502, "b": 3.897, "c": 8.409, "beta": 91.26}, "sites": [["Zr", "2e", 0.005, 0.25, 0.3449], ["Zr", "2e", 0.1367, 0.25, 0.9317], ["Zr", "2e", 0.5604, 0.25, 0.1601], ["Bi", "2e", 0.7413, 0.25, 0.8184], ["Te", "2e", 0.2839, 0.25, 0.6003]], "relaxed_in": "r²SCAN+rVV10", "starting_structure": "a calculated one from the Alexandria database"}, "values": {"mean_charges_e": {"Zr": 0.86, "Bi": -1.34, "Te": -1.23}, "charges_of_unlike_sites_e": {"Zr1": 0.95, "Zr2": 0.66, "Zr3": 0.96}, "mean_basin_volumes_Å3": {"Zr": 18.7, "Bi": 32.3, "Te": 34.5}}, "ground_state": {"method": "r²SCAN+rVV10", "program": "our DFT code", "energy_above_hull_meV_per_atom": 20, "magnetic_order": "none"}, "run_times": {"this_property": ["Our DFT code, r²SCAN+rVV10 single point with Bader charges (10 atoms, 360 k-points): 19 s on 16 vCPUs (AMD EPYC)."]}}